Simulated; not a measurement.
{"formula": "Ba5Nb4O15", "space_group": "P-3m1", "property": "relaxed structure and ground state", "method": {"name": "BEEF-vdW", "program": "VASP 6.6.1", "in_general": "The crystal is relaxed with density functional theory in VASP, a plane-wave PAW code, using BEEF-vdW, a nonlocal van der Waals functional that was trained on molecules, solids and surfaces, with spin. DFT starts from a learned potential's guess (PET-MAD or PET-OMat) where that lies near the starting structure, and from the starting structure too where the guess goes far. A few collinear magnetic orders are tried wherever a moment survives, and the relaxation keeps the starting symmetry unless such an order lowers it. All this is at 0 K, for perfectly ordered crystals, without zero-point energy, spin–orbit coupling or a Hubbard U. VASP gives the energies, forces and stresses, and our own optimiser moves the atoms and the cell, with the stress corrected for the finite cutoff."}, "structure": {"cell": {"a": 5.869, "c": 11.953}, "sites": [["Ba", "1a", 0, 0, 0], ["Ba", "2d", "1/3", "2/3", 0.2068], ["Ba", "2d", "1/3", "2/3", 0.5717], ["Nb", "2c", 0, 0, 0.3171], ["Nb", "2d", "1/3", "2/3", 0.8948], ["O", "3e", 0.5, 0, 0], ["O", "6i", 0.1627, 0.8373, 0.3867], ["O", "6i", 0.1703, 0.8297, 0.8085]], "relaxed_in": "BEEF-vdW", "starting_structure": "a measured one from the Crystallography Open Database", "before_relaxation": {"space_group": "P-3m1", "cell": {"a": 5.795, "c": 11.788}, "sites": [["Ba", "1a", 0, 0, 0], ["Ba", "2d", "1/3", "2/3", 0.2086], ["Ba", "2d", "1/3", "2/3", 0.5728], ["Nb", "2c", 0, 0, 0.3187], ["Nb", "2d", "1/3", "2/3", 0.8959], ["O", "3e", 0.5, 0, 0], ["O", "6i", 0.163, 0.837, 0.3858], ["O", "6i", 0.1707, 0.8293, 0.8065]]}}, "values": {"volume_Å3_per_atom": 14.86, "density_g_per_cm3": 6.05, "formation_energy_eV_per_atom": -2.98, "band_gap_eV": 2.8, "least_direct_gap_eV": 2.8, "magnetic_order": "none"}, "measured": ["Measured at 298 K: a = 5.795 Å and c = 11.788 Å (Hojamberdiev et al., Dalton Transactions, 2016; COD 7039788). The relaxed volume is 4.0% larger. In the measured cell, the relaxed fractional coordinates put every atom within 0.03 Å of its measured place."], "notes_on_the_results": {"notes": ["Relaxed Ba₅Nb₄O₁₅: space group P-3m1, 24 atoms in the primitive cell, 14.86 Å³ per atom, 6.05 g/cm³", "Neighbours: Ba1 and Ba2 have 12 O at 2.76 to 3.00 Å [BaO₁₂ cuboctahedron]. Ba3 has 12 O (3 at 2.81, 6 at 2.98 and 3 at 3.28 Å) [BaO₁₂ anticuboctahedron]. Nb1 has 6 O (3 at 1.85 and 3 at 2.29 Å) [NbO₆ octahedron, uneven bonds, angles 82 to 101°]. Nb2 has 6 O (3 at 1.95 and 3 at 2.11 Å) [NbO₆ octahedron, angles 88 to 95°]. O1 has 2 Nb at 2.11 Å (180° apart) and 4 Ba (2 at 2.93 and 2 at 3.00 Å). O2 has 1 Nb at 1.85 Å and 4 Ba (1 at 2.76, 1 at 2.81 and 2 at 2.98 Å). O3 has 2 Nb at 1.95 and 2.29 Å (171° apart) and 4 Ba (1 at 2.87, 2 at 2.94 and 1 at 3.28 Å). The shortest Ba–Nb distance is 3.60 Å and Ba–Ba 3.80 Å.", "Formation energy: −2.980 eV per atom, from bcc Ba (space group Im-3m), bcc Nb (space group Im-3m) and O₂ molecules.", "Magnetism: no moments survive from a start with parallel spins.", "Band gap (BEEF-vdW): 2.80 eV, direct, at Γ. The valence bands are as high at A, to within 0.01 eV."]}, "run_times": {"this_calculation": ["VASP, BEEF-vdW single point, 2 runs (24 atoms): 3.3 min (18 k-points, spin-polarised, light settings) and 3.5 min (75 k-points) on 32 vCPUs (AMD EPYC).", "The learned potential PET-OMat, finite-difference Hessian to precondition DFT's relaxation (24 atoms): 5 s on 4 vCPUs (AMD EPYC).", "VASP, BEEF-vdW relaxation (24 atoms, 18 k-points, 4 steps): 5.0 min on 32 vCPUs (AMD EPYC).", "VASP, BEEF-vdW single point with band energies (24 atoms, 36 k-points, bands at 70 k-points): 5.6 min on 32 vCPUs (AMD EPYC).", "Together these used 9.2 vCPU-hours."]}}